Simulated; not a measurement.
{"formula": "YCo4Zn8", "space_group": "I4/mmm", "property": "orbital make-up of the electronic states", "method": {"name": "r²SCAN, with Löwdin's projections of the states", "program": "our DFT code", "known_error": "In our tests on 61 crystals, our DFT code and VASP agreed within 0.05 eV on a centre and 1 point on a share nine times in ten, but another choice of orbitals often changes a share by 10 to 60% of itself, and typically moves a centre by 0.1 eV, or by 0.3 for an early metal's d and 0.7 for a metal's p."}, "notes": ["Our DFT code projects the states on free atoms' orbitals, made orthogonal by Löwdin's method, and our own script averages over energy, so counts and shares are approximate.", "A shell's centre is the mean energy of the middle 80% of its filled states, over all its element's atoms, and its marks are the means around their 10% and 90% points. Its count includes its share of the bonds, so a formally empty shell has one too.", "In our tests against measurement (in arXiv:1505.05245 and arXiv:2007.11150), r²SCAN put the d states of Zn and Cd 1.6 to 3.2 eV too high.", "Energies are from the Fermi level, and states are counted down to −12 eV, or −17 for Y 4d and Zn 3d. A shell may have gaps between its marks, so its centre is a mean and needn't be a level. Weight in a distant band can pull a mark far out, and the centre too.", "Densities of states are of both spins, and are converged to about 5%, except beside narrow peaks and in dips. Those at the Fermi level are averaged over about 0.1 eV, so beside a steep edge they take in its tail.", "The d shell of Y is wide enough to take in part of the neighbours' states, so its weight in the filled states and at the Fermi level can be too high.", "The remaining notes are on the crystal's structure and ground state.", "r²SCAN puts the magnetic metals Cr, Fe and Co too low in energy beside many of their compounds, so one that has been made can seem unstable, most of all where that element is among its competing phases.", "r²SCAN can give a metal moments that are too large, or that the real one lacks, and can choose the wrong order."], "caution": "Some of these results are doubtful; see the notes after them.", "structure": {"cell": {"a": 8.651, "c": 4.858}, "sites": [["Y", "2a", 0, 0, 0], ["Co", "8f", 0.25, 0.25, 0.25], ["Zn", "8i", 0.3407, 0, 0], ["Zn", "8j", 0.2724, 0.5, 0]], "relaxed_in": "r²SCAN", "starting_structure": "a calculated one from the Alexandria database"}, "values": {"filled_shells": {"Y 4d": {"electrons_per_atom": 2.7, "centre_eV": -2.6, "lower_mark_eV": -6.7, "upper_mark_eV": -0.3}, "Co 3d": {"electrons_per_atom": 8.0, "centre_eV": -2.25, "lower_mark_eV": -4.0, "upper_mark_eV": -0.8}, "Zn 3d": {"electrons_per_atom": 10.0, "centre_eV": -7.5, "lower_mark_eV": -8.0, "upper_mark_eV": -7.0}}, "states_at_the_fermi_level_per_eV_per_atom": 0.39, "mean_states_per_eV_per_atom_in_ranges_from_the_fermi_level": {"−1.5 to 0 eV": 0.69, "−0.3 to 0 eV": 0.34, "0 to 0.3 eV": 0.49, "0 to 1.5 eV": 0.54}, "shares_at_the_fermi_level_percent": {"Co 3d": 40, "Y 4d": 18, "Zn 3d": 2, "the rest": 40}, "states_at_the_fermi_level_per_eV_per_atom_of_its_element": {"Y 4d": 0.92, "Co 3d": 0.5, "Zn 3d": 0.01}}, "ground_state": {"method": "r²SCAN", "program": "our DFT code", "energy_above_hull_meV_per_atom": 27, "magnetic_order": "ferromagnetic"}, "notes_on_the_results": {"notes": ["Within 1.5 eV of the Fermi level the density of states, per eV and atom and averaged over about 0.1 eV, is highest (0.88) at −0.70 eV. Within 1.5 eV of the Fermi level it is lowest (0.33) at −0.15 eV.", "The rest of the states lies in shells that aren't named, such as most elements' outer s, or in no orbital, as between the atoms. At the Fermi level it is so large that the named shells are a poor description. Most metals' empty p shells aren't projected on, so their neighbours' counts and shares take in part of that weight."]}, "run_times": {"this_property": ["Our DFT code, r²SCAN single point with density of states (13 atoms, 9×9×9 k-mesh, 16×16×16 k-mesh for the density of states, spin-polarised): 99 s on 16 vCPUs (AMD EPYC)."]}}